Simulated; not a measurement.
{"material": "amorphous Al₀.₆Sc₀.₄O₁.₅ on GaSb", "family": "amorphous insulators on silicon, germanium and other cubic channels", "design": {"channel": "GaSb", "host": "Al", "guest": "Sc", "share": 0.4, "nitrogen": 0}, "what": "one cell of amorphous Al₀.₆Sc₀.₄O₁.₅", "formula": "Al29Sc19O72", "method": "Quenched from the melt with the learned potential PET-MAD, which also gave the vibrations, and relaxed with its cell in r²SCAN (our DFT code). The gap with vibrations is from one snapshot, so its difference from the gap at rest is noisy. A gap is at Γ. It passes over one filled level for every 20 anions, and up to as many empty ones that are spread over fewer than ten atoms. Our DFT code is version 0.2.0, and VASP is version 6.6.1, in our patched build r10. PET-MAD gives forces in two ways, as the gradient of its energy and by a quicker direct prediction, which needn't agree with it. This cell was quenched with the gradient, and the glasses in the method's own check against measurements with the direct forces. The optical permittivity is from r²SCAN in VASP.", "check_against_measurements": {"summary": "This method failed its check, against internal photoemission from one group on 12 channels and photoemission from seven groups on silicon. Between channels, a change in the insulator's conduction edge over the channel's valence edge was 0.68 eV off (root mean square), where 0.5 was allowed and predicting no change gives 0.70. A change of insulator was 0.69 eV off for electrons, against 0.64, and 0.87 for holes, against 0.92. Without silica, both were about twice as far off as predicting no change. Against internal photoemission, the conduction edges of insulators other than silica lay 0.5 eV too low on silicon, on average, and 0.5 eV too high on germanium. Barriers for holes were 0.7 eV too high on average, and Al₂O₃'s and HfO₂'s on silicon 0.9 to 2.3 eV too high. Nine of the alloy channels weren't compared, SiGe among them. The channel's gap, which the barrier for electrons subtracts, is unchecked, as are the density, the permittivity and the bonds.", "properties": {}}, "caveats": ["By our own rule, a cell is partly crystallised if its cations' strongest Bragg peak is over half a perfect crystal's. Glassy ones have 0.15 to 0.4 of it, and some lie between.", "The hybrid's gaps of these glasses can miss those of real films by about 2 eV either way. Silica's is 9.9 eV against a measured 8.9 (Afanas'ev and Stesmans, 2000)."], "quench_ps": 14.7, "partly_crystallised": false, "density_g_cm3": 3.344, "optical_permittivity_zz": 3.328, "gap_ev": {"r2scan": 4.696, "hse06": 5.771, "dielectric_dependent_pbe0": 7.005, "dielectric_dependent_pbe0_with_vibrations": 6.682}, "cations": {"Al": {"anions_around": 4.345, "median_bond_angstrom": 1.796}, "Sc": {"anions_around": 6.0, "median_bond_angstrom": 2.111}}, "largest_force_left_ev_angstrom": 0.032, "structure_from_learned_potential": {"lattice_angstrom": [[11.165, 0.0, 0.0], [0.0, 11.165, 0.0], [0.0, 0.0, 11.165]], "sites_fractional": [["O", 0.1798, 0.5822, 0.6563], ["Al", 0.1659, 0.5114, 0.1445], ["Sc", 0.2297, 0.1931, 0.7542], ["Al", 0.0158, 0.8906, 0.8323], ["Sc", 0.6453, 0.693, 0.15], ["O", 0.345, 0.3944, 0.9167], ["O", 0.9109, 0.7845, 0.8945], ["O", 0.1898, 0.9823, 0.4923], ["O", 0.8603, 0.4778, 0.4037], ["Al", 0.1129, 0.7156, 0.3382], ["O", 0.178, 0.3613, 0.2307], ["Al", 0.2122, 0.4439, 0.5849], ["O", 0.3246, 0.5367, 0.1522], ["O", 0.1492, 0.3629, 0.7344], ["Sc", 0.7343, 0.1111, 0.4507], ["Al", 0.7163, 0.4307, 0.339], ["O", 0.1403, 0.6813, 0.0724], ["Al", 0.5723, 0.6835, 0.4328], ["O", 0.9411, 0.3868, 0.187], ["Sc", 0.5773, 0.8823, 0.6254], ["O", 0.2392, 0.1532, 0.9366], ["O", 0.4319, 0.1854, 0.1673], ["O", 0.5385, 0.3127, 0.6414], ["O", 0.548, 0.7278, 0.7251], ["O", 0.7451, 0.8799, 0.7131], ["O", 0.7441, 0.5594, 0.2249], ["Sc", 0.9982, 0.79, 0.0924], ["O", 0.265, 0.7571, 0.2957], ["Sc", 0.7198, 0.3107, 0.6263], ["O", 0.0889, 0.3788, 0.5086], ["O", 0.2436, 0.1977, 0.36], ["O", 0.4469, 0.6286, 0.5199], ["Al", 0.631, 0.5955, 0.7567], ["O", 0.9316, 0.7046, 0.605], ["O", 0.1048, 0.9117, 0.9799], ["O", 0.699, 0.294, 0.4359], ["O", 0.196, 0.011, 0.7405], ["O", 0.6603, 0.8249, 0.9833], ["Al", 0.8633, 0.5131, 0.139], ["Sc", 0.5024, 0.9081, 0.9991], ["O", 0.302, 0.6266, 0.8641], ["O", 0.6264, 0.5273, 0.4285], ["Sc", 0.4109, 0.2177, 0.9806], ["Al", 0.656, 0.4098, 0.063], ["Al", 0.3654, 0.0493, 0.2197], ["Sc", 0.1022, 0.1908, 0.2494], ["Al", 0.8432, 0.8407, 0.5833], ["Al", 0.7518, 0.8067, 0.8563], ["Sc", 0.0198, 0.423, 0.3491], ["O", 0.0248, 0.1448, 0.0769], ["O", 0.9844, 0.224, 0.3751], ["O", 0.4585, 0.3207, 0.3572], ["O", 0.4157, 0.2181, 0.7942], ["Al", 0.9888, 0.3877, 0.7502], ["O", 0.7187, 0.1937, 0.7821], ["O", 0.5456, 0.0793, 0.9607], ["Al", 0.664, 0.1804, 0.9303], ["Al", 0.3711, 0.6821, 0.204], ["O", 0.4062, 0.7335, 0.0558], ["O", 0.5224, 0.8461, 0.4453], ["O", 0.067, 0.1631, 0.6329], ["O", 0.699, 0.4962, 0.6573], ["Al", 0.0908, 0.7086, 0.6365], ["Al", 0.0984, 0.0102, 0.6147], ["O", 0.3836, 0.0063, 0.3722], ["Al", 0.5544, 0.2306, 0.2681], ["Al", 0.8485, 0.8801, 0.2946], ["O", 0.5844, 0.5491, 0.0554], ["O", 0.5147, 0.5139, 0.8175], ["O", 0.9811, 0.7867, 0.2801], ["O", 0.8989, 0.6423, 0.0614], ["Sc", 0.4748, 0.4392, 0.5028], ["O", 0.9177, 0.0112, 0.8909], ["Sc", 0.2407, 0.7691, 0.9507], ["O", 0.4704, 0.9361, 0.1759], ["Al", 0.3308, 0.9288, 0.7478], ["Al", 0.2935, 0.0976, 0.4637], ["O", 0.579, 0.3103, 0.9692], ["Sc", 0.8082, 0.5758, 0.5423], ["Sc", 0.3798, 0.6422, 0.6865], ["O", 0.1411, 0.7499, 0.4893], ["O", 0.2174, 0.0481, 0.168], ["Al", 0.1545, 0.0575, 0.0244], ["O", 0.714, 0.7329, 0.52], ["Al", 0.9807, 0.258, 0.5342], ["Al", 0.8927, 0.619, 0.9029], ["O", 0.5139, 0.6827, 0.275], ["Al", 0.8908, 0.0572, 0.0415], ["O", 0.8374, 0.9368, 0.4453], ["Al", 0.4889, 0.1499, 0.6571], ["O", 0.3576, 0.4473, 0.6618], ["O", 0.6961, 0.8414, 0.2625], ["O", 0.8899, 0.9459, 0.1505], ["O", 0.7506, 0.6457, 0.8415], ["Al", 0.5636, 0.9311, 0.3088], ["O", 0.6089, 0.0806, 0.567], ["O", 0.3339, 0.815, 0.6384], ["Sc", 0.949, 0.314, 0.0166], ["O", 0.1212, 0.7825, 0.7781], ["O", 0.6536, 0.3432, 0.2094], ["O", 0.7916, 0.175, 0.0248], ["O", 0.2967, 0.4483, 0.4463], ["Sc", 0.3122, 0.8361, 0.4587], ["O", 0.8471, 0.1687, 0.5786], ["O", 0.9576, 0.265, 0.8428], ["Al", 0.447, 0.3764, 0.7732], ["O", 0.3393, 0.1669, 0.5928], ["O", 0.4672, 0.9964, 0.7116], ["Al", 0.3026, 0.3429, 0.3317], ["O", 0.3511, 0.8997, 0.8991], ["O", 0.8052, 0.4354, 0.0089], ["O", 0.1028, 0.4389, 0.0146], ["Sc", 0.8824, 0.123, 0.7521], ["O", 0.9892, 0.5258, 0.8249], ["Sc", 0.4239, 0.5511, 0.9839], ["Sc", 0.1848, 0.4891, 0.8617], ["O", 0.0931, 0.5715, 0.2788], ["O", 0.6175, 0.0857, 0.3083], ["O", 0.9695, 0.9371, 0.6702], ["O", 0.898, 0.3784, 0.6265]]}, "structure_after_r2scan": {"lattice_angstrom": [[11.159, 0.087, 0.057], [0.087, 11.119, -0.003], [0.057, -0.003, 11.163]], "sites_fractional": [["O", 0.1773, 0.5805, 0.6592], ["Al", 0.1667, 0.5124, 0.1438], ["Sc", 0.2303, 0.1926, 0.7535], ["Al", 0.0133, 0.8887, 0.8338], ["Sc", 0.6458, 0.6942, 0.1492], ["O", 0.3451, 0.3946, 0.9146], ["O", 0.9101, 0.7821, 0.8969], ["O", 0.1938, 0.9808, 0.4938], ["O", 0.8594, 0.4788, 0.4043], ["Al", 0.1137, 0.7167, 0.3384], ["O", 0.1791, 0.3611, 0.2312], ["Al", 0.2113, 0.443, 0.5854], ["O", 0.3253, 0.5365, 0.151], ["O", 0.1507, 0.3626, 0.734], ["Sc", 0.7362, 0.1124, 0.4483], ["Al", 0.7156, 0.4307, 0.3399], ["O", 0.1393, 0.6789, 0.07], ["Al", 0.5703, 0.684, 0.4317], ["O", 0.9422, 0.3857, 0.1883], ["Sc", 0.5829, 0.8815, 0.6226], ["O", 0.2396, 0.1547, 0.9368], ["O", 0.4311, 0.1865, 0.1655], ["O", 0.5386, 0.312, 0.6396], ["O", 0.5455, 0.7285, 0.7253], ["O", 0.747, 0.8787, 0.7145], ["O", 0.741, 0.5577, 0.2265], ["Sc", 0.9969, 0.79, 0.0921], ["O", 0.2646, 0.7572, 0.295], ["Sc", 0.7202, 0.3111, 0.6268], ["O", 0.0889, 0.3783, 0.5092], ["O", 0.246, 0.1946, 0.3574], ["O", 0.4405, 0.6326, 0.516], ["Al", 0.6302, 0.5965, 0.7584], ["O", 0.9317, 0.7047, 0.6042], ["O", 0.1028, 0.9119, 0.9805], ["O", 0.701, 0.296, 0.4376], ["O", 0.1964, 0.0117, 0.7414], ["O", 0.6601, 0.8239, 0.985], ["Al", 0.8632, 0.5131, 0.1426], ["Sc", 0.5017, 0.9091, 0.9974], ["O", 0.3022, 0.6268, 0.8639], ["O", 0.6236, 0.5278, 0.4297], ["Sc", 0.4098, 0.219, 0.9791], ["Al", 0.6573, 0.4108, 0.0633], ["Al", 0.3652, 0.0509, 0.2192], ["Sc", 0.104, 0.1904, 0.2477], ["Al", 0.8457, 0.8427, 0.584], ["Al", 0.7529, 0.8067, 0.8579], ["Sc", 0.0205, 0.4238, 0.3502], ["O", 0.0245, 0.144, 0.0766], ["O", 0.9869, 0.2243, 0.3754], ["O", 0.4583, 0.3197, 0.3563], ["O", 0.4169, 0.2172, 0.7926], ["Al", 0.9897, 0.3869, 0.7505], ["O", 0.7206, 0.1953, 0.7829], ["O", 0.5462, 0.0802, 0.9576], ["Al", 0.6644, 0.1814, 0.9308], ["Al", 0.3715, 0.6816, 0.2027], ["O", 0.4043, 0.7342, 0.0547], ["O", 0.5217, 0.8457, 0.4459], ["O", 0.0667, 0.163, 0.6341], ["O", 0.6985, 0.4972, 0.6579], ["Al", 0.0903, 0.709, 0.6376], ["Al", 0.1005, 0.0094, 0.6159], ["O", 0.3889, 0.0058, 0.3703], ["Al", 0.5539, 0.2304, 0.264], ["Al", 0.8467, 0.8798, 0.2948], ["O", 0.5853, 0.5515, 0.0533], ["O", 0.5139, 0.5133, 0.8152], ["O", 0.9822, 0.7887, 0.2803], ["O", 0.8956, 0.6435, 0.0658], ["Sc", 0.4727, 0.4396, 0.5007], ["O", 0.9153, 0.0111, 0.891], ["Sc", 0.2409, 0.7705, 0.9511], ["O", 0.4722, 0.9375, 0.1739], ["Al", 0.3317, 0.9282, 0.748], ["Al", 0.2961, 0.0953, 0.4632], ["O", 0.5788, 0.3126, 0.9704], ["Sc", 0.8077, 0.5775, 0.5437], ["Sc", 0.38, 0.6417, 0.6873], ["O", 0.1415, 0.7476, 0.4897], ["O", 0.2187, 0.0465, 0.1659], ["Al", 0.1557, 0.0568, 0.0231], ["O", 0.7117, 0.7348, 0.5219], ["Al", 0.9809, 0.2574, 0.5341], ["Al", 0.8885, 0.615, 0.9079], ["O", 0.513, 0.6837, 0.2737], ["Al", 0.8899, 0.0586, 0.0424], ["O", 0.8372, 0.9363, 0.4459], ["Al", 0.4897, 0.1484, 0.6549], ["O", 0.3574, 0.4479, 0.661], ["O", 0.6951, 0.8408, 0.2648], ["O", 0.8869, 0.9467, 0.151], ["O", 0.7491, 0.6457, 0.8428], ["Al", 0.5603, 0.9336, 0.31], ["O", 0.6116, 0.0786, 0.5665], ["O", 0.3277, 0.8126, 0.6415], ["Sc", 0.9531, 0.3153, 0.0164], ["O", 0.1195, 0.7815, 0.779], ["O", 0.6537, 0.3432, 0.2094], ["O", 0.7899, 0.1774, 0.0264], ["O", 0.295, 0.4477, 0.4462], ["Sc", 0.3146, 0.8286, 0.4613], ["O", 0.8477, 0.1674, 0.5773], ["O", 0.9607, 0.2643, 0.8439], ["Al", 0.4469, 0.3759, 0.7714], ["O", 0.3404, 0.1675, 0.5907], ["O", 0.4662, 0.9941, 0.7076], ["Al", 0.3023, 0.3412, 0.3321], ["O", 0.3495, 0.9029, 0.9001], ["O", 0.8075, 0.4388, 0.0093], ["O", 0.1042, 0.4376, 0.0153], ["Sc", 0.885, 0.1244, 0.7512], ["O", 0.9877, 0.5241, 0.8271], ["Sc", 0.4243, 0.5502, 0.9829], ["Sc", 0.1839, 0.4918, 0.8605], ["O", 0.0926, 0.5726, 0.2785], ["O", 0.6186, 0.087, 0.3074], ["O", 0.9706, 0.9372, 0.6701], ["O", 0.8985, 0.3762, 0.6286]]}, "run_times": ["r²SCAN and HSE06 on the channel's crystal in our DFT code (8 atoms): 64 s on 16 vCPUs (AMD EPYC).", "melt and quench of the insulator on the channel with PET-MAD, 10 runs (275 atoms): 734 to 2,001 s each on 16 vCPUs (AMD EPYC, Intel Xeon).", "r²SCAN relaxation of the stack in our DFT code, 10 runs (275 atoms): 296 to 465 s each on 16 vCPUs (AMD EPYC, Intel Xeon).", "melt, quench and vibrations of the glass with PET-MAD, on its energy's gradient, 6 runs (120 atoms): 4,727 to 6,470 s each on 4 vCPUs (AMD EPYC).", "r²SCAN relaxation of the glass in our DFT code, 6 runs (120 atoms): 96 to 236 s each on 16 vCPUs (AMD EPYC, Intel Xeon).", "levels of the glass in our DFT code, once with HSE06 and twice with dielectric-dependent PBE0, 6 runs (120 atoms): 203 to 585 s each on 16 vCPUs (AMD EPYC, Intel Xeon)."]}